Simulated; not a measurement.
{"formula": "PdCrBr6", "space_group": "C2/m", "property": "effective masses", "method": {"name": "r²SCAN+U+rVV10 without spin–orbit coupling or phonons, as the bare bands' conductivity masses, averaged over each edge's carriers at 300 K", "program": "The DFT code and BoltzTraP2 26.3.1"}, "notes": ["A carrier's mass is the harmonic mean over directions.", "The distance to the next band is the least at one k-point, among the states within 0.1 eV of the edge.", "The masses are averaged over magnetic domains.", "The moments are held in their order, which a real crystal may have lost at 300 K. Another order, even of nearly the same energy, can halve or double a heavy mass.", "Values are capped at 50 mₑ. A heavier mass is only rough, and the interpolation's noise can make it far too light.", "These masses can depend strongly on the U, and with the same U two codes differed by a quarter in one of our tests. Real carriers in such a crystal may hop as small polarons, which are left out.", "The remaining notes are on the crystal's structure and ground state.", "In our tests on five chlorides and bromides, the gap in r²SCAN with a U was up to 1.5 eV too narrow.", "r²SCAN+U+rVV10 can choose the wrong magnetic order, or give one to a crystal that really has none."], "caution": "Some of these results are doubtful; see the notes after them.", "structure": {"cell": {"a": 6.828, "b": 11.085, "c": 6.497, "beta": 116.11}, "sites": [["Pd", "2a", 0, 0, 0], ["Cr", "2d", 0, 0.5, 0.5], ["Br", "4i", 0.3259, 0, 0.7669], ["Br", "8j", 0.2286, 0.1564, 0.2615]], "relaxed_in": "r²SCAN+U+rVV10 (U = 1 eV on Cr)", "starting_structure": "a calculated one from the Alexandria database"}, "values": {"electron_mass_mₑ": 6.6, "electron_masses_by_direction_mₑ": {"at 10° from c": 2.9, "at 10° from the normal to the bc plane": 11, "along b": "over 50"}, "electron_density_of_states_mass_mₑ": 8.1, "effective_density_of_conduction_states_at_300_K_per_cm3": 5.7e+20, "distance_to_the_next_conduction_band_of_its_spin_eV": 0.71, "hole_mass_mₑ": 1.5, "hole_masses_by_direction_mₑ": {"at 3° from [10−1]": 0.64, "at 6° from [101]": 3.4, "along b": 5.1}, "hole_density_of_states_mass_mₑ": 3.8, "effective_density_of_valence_states_at_300_K_per_cm3": 1.8e+20, "distance_to_the_next_valence_band_of_its_spin_eV": 0.0}, "ground_state": {"method": "r²SCAN+U+rVV10", "program": "dft", "energy_above_hull_meV_per_atom": 104, "magnetic_order": "antiferromagnetic"}, "notes_on_the_results": {"notes": ["Electrons: 2.85 mₑ at 10° from c, 11.1 at 10° from the normal to the bc plane and 61 along b, with a harmonic mean of 6.56. Their density-of-states mass, with all bands and valleys, is 8.05 mₑ. At the edge's own wavevector, the next band of its spin lies 1.07 eV higher. Among the states within 0.1 eV of the edge, that vertical distance falls to about 0.71 eV.", "The gap of these bands, 0.41 eV, is well under HSE06's, 1.33, but HSE06 can overstate the gaps of such compounds, so either may be the nearer.", "The real crystal may be a metal, without these band edges.", "The magnetic cell is twice as large as the crystal's primitive cell. That folds the bands, so the next band can be the same one, brought from another wavevector."], "on_the_method": {"known_error": "We have no test on magnets or on bands as narrow as its electrons', whose masses depend strongly on the functional and the U, and whose real carriers often hop as small polarons."}}, "run_times": {"this_property": ["r²SCAN+U+rVV10 single point with band energies, 6 runs (16 atoms, 108 k-points, spin-polarised): from 48 s (bands at 61 k-points) to 2.6 min (bands at 320 k-points) on 16 vCPUs (Intel Xeon), summing to 8.8 min.", "BoltzTraP2, band interpolation and Boltzmann transport (16 atoms, 14 bands, 568 irreducible k-points): 9 s on 4 vCPUs (Intel Xeon).", "Together these used 2.4 vCPU-hours."]}}